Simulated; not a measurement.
{"formula": "CuCd(SeO3)2", "space_group": "P2_1/c", "property": "relaxed structure and ground state", "method": {"name": "PBE0", "program": "dft", "in_general": "The crystal is relaxed with density functional theory in a plane-wave PAW code, using PBE0, a hybrid functional with a quarter of exact exchange, with spin. DFT starts from a learned potential's guess (PET-MAD or PET-OMat) where that lies near the starting structure, and from the starting structure too where the guess goes far. A few collinear magnetic orders are tried wherever a moment survives, and the relaxation keeps the starting symmetry unless such an order lowers it. All this is at 0 K, for perfectly ordered crystals, without zero-point energy, spin–orbit coupling, a Hubbard U or long-range dispersion forces. Here r²SCAN relaxes each crystal first and searches its magnetic orders. PBE0 then relaxes it again on a coarser k-mesh, and its energy is corrected to the usual mesh by the change that r²SCAN shows between the two. In HSE06, where we tested it, that leaves an error of about 2 meV per atom in an insulator, and up to 20 in a metal. Where both functionals give a crystal no moments and a gap of over 0.15 eV, and r²SCAN shows that the coarser mesh displaces its structure, that is corrected in the same way."}, "values": {"volume_Å3_per_atom": 14.84, "density_g_per_cm3": 4.81, "formation_energy_eV_per_atom": -0.898, "band_gap_eV": 4.79, "least_direct_gap_eV": 4.79, "magnetic_order": "antiferromagnetic", "net_spin_moment_μB_per_formula_unit": 0.0, "largest_atomic_spin_moment_μB": 0.75}, "structure": {"cell": {"a": 7.452, "b": 10.885, "c": 7.348, "beta": 94.94}, "sites": [["Cu", "4e", 0.1852, 0.088, 0.479], ["Cd", "4e", 0.2434, 0.0378, 0.012], ["Se", "4e", 0.061, 0.7173, 0.739], ["Se", "4e", 0.4445, 0.6028, 0.1954], ["O", "4e", 0.0379, 0.627, 0.9229], ["O", "4e", 0.0381, 0.6121, 0.5672], ["O", "4e", 0.143, 0.213, 0.2875], ["O", "4e", 0.2876, 0.0111, 0.7063], ["O", "4e", 0.365, 0.0183, 0.3315], ["O", "4e", 0.4818, 0.6283, 0.421]], "relaxed_in": "PBE0", "starting_structure": "a measured one from the Crystallography Open Database", "before_relaxation": {"space_group": "P2_1/c", "cell": {"a": 7.515, "b": 10.394, "c": 7.257, "beta": 94.4}, "sites": [["Cu", "4e", 0.1835, 0.0819, 0.4769], ["Cd", "4e", 0.2396, 0.0497, 0.0134], ["Se", "4e", 0.0676, 0.7201, 0.7462], ["Se", "4e", 0.4468, 0.6071, 0.1975], ["O", "4e", 0.0433, 0.6198, 0.9278], ["O", "4e", 0.0477, 0.6139, 0.5687], ["O", "4e", 0.139, 0.2109, 0.2787], ["O", "4e", 0.2882, 0.011, 0.7123], ["O", "4e", 0.3685, 0.0144, 0.3305], ["O", "4e", 0.4866, 0.6382, 0.424]]}}, "measured": ["Measured at an unlisted temperature: a = 7.515 Å, b = 10.394 Å, c = 7.257 Å and β = 94.40° (Cao et al., Dalton Transactions, 2015; COD 7035127). The relaxed volume is 5.1% larger. In the measured cell, the relaxed fractional coordinates put every atom within 0.13 Å of its measured place."], "notes_on_the_results": {"notes": ["Relaxed CuCd(SeO₃)₂: space group P2_1/c, 40 atoms in the primitive cell, 14.84 Å³ per atom, 4.81 g/cm³", "Neighbours: Cu has 5 O (4 at 1.92 to 1.96 and 1 at 2.60 Å). Cd has 7 O at 2.28 to 2.92 Å [1 more O at 3.23 Å]. Se1 and Se2 have 3 O at 1.68 to 1.72 Å [SeO₃ trigonal pyramid]. O1 has 1 Se at 1.69 Å and 2 Cu at 1.92 and 2.60 Å. O2 has 1 Se at 1.70 Å and 2 Cd at 2.28 and 2.30 Å. O3 has 1 Se at 1.70 Å, 1 Cu at 1.96 Å (Se–O–Cu 119°) and 1 Cd at 2.92 Å. O4 and O5 have 1 Se at 1.71 to 1.72 Å, 1 Cu at 1.95 to 1.96 Å (Se–O–Cu 118 to 119°) and 1 Cd at 2.32 to 2.45 Å. O6 has 1 Se at 1.68 Å and 2 Cd at 2.29 and 2.66 Å. The shortest Cd–Se distance is 3.11 Å, Cu–Cu 3.40 Å, Cu–Cd 3.54 Å and Cd–Cd 3.71 Å.", "Formation energy: −0.898 eV per atom, from fcc Cu (space group Fm-3m), hcp Cd (space group P6_3/mmc), trigonal Se (space group P3_121) and O₂ molecules.", "Magnetism: undecided, since PBE0 can't rank its best parallel and opposed orders. The results here are for the one that is antiferromagnetic, with no net moment. Spins are parallel out to 3.40 Å, and opposed in all of the Cu–Cu pairs at 5.05 Å and in none at 5.09 Å. The spins form (100) layers 2.8 to 4.7 Å apart, two up and two down. The moments within atomic spheres, whose radii are about 0.4 of each atom's shortest bond and so grow with it, are Cu ±0.75, O1 ±0.06, O3 ±0.06, O4 ±0.04, O5 ±0.05 μB. r²SCAN searched the magnetic orders from 14 collinear starts, and its best with opposed spins was then relaxed in PBE0, as were parallel spins. In PBE0 it lies 0.6 meV per Cu below them, which is too little to rank them. The order that can't be ranked against this one has a net moment. In r²SCAN itself, the best order with opposed spins lies 1.2 meV per Cu below parallel spins.", "r²SCAN had relaxed the crystal to 14.30 Å³ per atom.", "Band gap (PBE0): 4.79 eV, direct. That is in the zone of the magnetic cell, which is twice as large as the crystal's primitive cell and folds its bands. On this structure r²SCAN's gap is 1.77 eV, and direct."]}, "run_times": {"this_calculation": ["The learned potential PET-MAD, first guess at the structure, which DFT may not use (40 atoms): 17 s on 4 vCPUs (AMD EPYC).", "r²SCAN single point, 22 runs (spin-polarised): from 9 s (40 atoms, 12 k-points, light settings) to 96 s (40 atoms, 84 k-points) on 16 vCPUs, summing to 10 min.", "r²SCAN single point, 2 runs (40 atoms): 18 s (4 k-points, spin-polarised) and 58 s (12 k-points, light settings) on 4 vCPUs.", "r²SCAN relaxation (40 atoms, 24 k-points, spin-polarised, 7 steps): 67 s on 16 vCPUs (Intel Xeon).", "PBE0 single point (80 atoms, 2 k-points, spin-polarised): 61 s on 32 vCPUs (AMD EPYC).", "PBE0 single point (40 atoms, 4 k-points, spin-polarised): 45 s on 16 vCPUs (AMD EPYC).", "PBEsol+U single point, 2 runs (80 atoms, 4 k-points, spin-polarised): 13 to 15 s each on 16 vCPUs (AMD EPYC).", "PBEsol+U single point, 2 runs (40 atoms, 4 k-points, spin-polarised): 21 to 23 s each on 4 vCPUs (AMD EPYC).", "PBEsol+U search for the lowest filling of the orbitals (80 atoms, 4 k-points, spin-polarised, light settings): 45 s on 16 vCPUs (AMD EPYC).", "PBEsol+U search for the lowest filling of the orbitals (40 atoms, 4 k-points, spin-polarised, light settings): 5.2 min on 4 vCPUs (AMD EPYC).", "PBE0 single point (80 atoms, 2 k-points, spin-polarised): 13 min on 32 vCPUs (AMD EPYC).", "PBE0 single point (40 atoms, 4 k-points, spin-polarised): 4.1 min on 16 vCPUs (AMD EPYC).", "PBE0 relaxation (80 atoms, 2 k-points, spin-polarised, 7 steps): 5.3 min on 32 vCPUs (Intel Xeon).", "PBE0 relaxation (40 atoms, 4 k-points, spin-polarised, 8 steps): 2.3 min on 16 vCPUs (AMD EPYC).", "r²SCAN single point with band energies, 2 runs (80 atoms, 32 k-points, spin-polarised): 67 s (bands at 6 k-points) and 1.9 min (bands at 34 k-points) on 16 vCPUs (AMD EPYC).", "PBE0 single point with band energies (80 atoms, 4 k-points, bands at 1 k-point, spin-polarised): 5.2 min on 32 vCPUs (Intel Xeon).", "Together these used 20 vCPU-hours."]}}